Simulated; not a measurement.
{"formula": "K2FeF5·H2O", "space_group": "C2/c", "property": "infrared spectrum", "method": {"name": "r²SCAN+U (U = 2.5 eV on Fe), from the harmonic vibrations at Γ and the Born charges, with those charges from Berry phases, and with the electronic permittivity in HSE06", "program": "dft", "known_error": "In our tests of r²SCAN on 200 measured infrared and Raman lines of 41 crystals, half of the frequencies were within 1.6% and nine in ten within 7%, soft ones worst, but no intensity was compared with a measurement; none of those tests was on a magnet."}, "notes": ["In our tests HSE06's electronic permittivity was 5% below the measured one in MnO, and 7 to 25% below PBEsol+U's in four oxides.", "By symmetry, the optical modes are 15Ag + 18Bg, seen in Raman spectra alone; and 14Au + 16Bu, seen in infrared spectra alone.", "Only a few kinds of bond are examined in naming a mode's motion, so it may also stretch others.", "The lines are at their harmonic, transverse frequencies, and a negative one is imaginary. Stability away from Γ wasn't calculated. Intensities are areas, averaged over directions and for a mole of the formula as it's written. A relative one has the largest as 100, and is null where symmetry forbids the line. Brackets give the direction of the field that is absorbed. Only the main shares of the kinetic energy are given.", "Harmonic stretches of bonds to H lie several per cent above the real ones.", "The remaining notes are on the crystal's structure and ground state.", "In our tests on five chlorides and bromides, the gap in r²SCAN with a U was up to 1.5 eV too narrow. We have tested no fluoride, whose gap may be several eV too narrow.", "r²SCAN+U can choose the wrong magnetic order, or give one to a crystal that really has none."], "caution": "Some of these results are doubtful; see the notes after them.", "values": {"infrared_active_lines": 30, "strongest_line_cm-1": 3255, "its_intensity_km_per_mol": 3335, "total_intensity_km_per_mol": 6751, "highest_polar_longitudinal_frequency_cm-1": 3338, "lines": [{"frequency_cm-1": -30, "symmetry": "Bg", "relative_intensity": null, "raman_active": true, "kinetic_energy": "O 62%, F 20%", "motion": "shifts H₂O groups"}, {"frequency_cm-1": 32, "symmetry": "Bu (⊥ b)", "relative_intensity": 0, "raman_active": false, "kinetic_energy": "O 67%, F 24%", "motion": "shifts H₂O groups"}, {"frequency_cm-1": 67, "symmetry": "Ag", "relative_intensity": null, "raman_active": true, "kinetic_energy": "F 45%, K 41%"}, {"frequency_cm-1": 83, "symmetry": "Bg", "relative_intensity": null, "raman_active": true, "kinetic_energy": "F 55%, Fe 19%, K 19%"}, {"frequency_cm-1": 99, "symmetry": "Ag", "relative_intensity": null, "raman_active": true, "kinetic_energy": "K 72%, Fe 17%"}, {"frequency_cm-1": 99, "symmetry": "Bu (⊥ b)", "relative_intensity": 0, "raman_active": false, "kinetic_energy": "K 62%, F 31%"}, {"frequency_cm-1": 106, "symmetry": "Bg", "relative_intensity": null, "raman_active": true, "kinetic_energy": "F 61%, Fe 18%"}, {"frequency_cm-1": 111, "symmetry": "Au (∥ b)", "relative_intensity": 0, "raman_active": false, "kinetic_energy": "K 76%, F 23%"}, {"frequency_cm-1": 120, "symmetry": "Au (∥ b)", "relative_intensity": 0, "raman_active": false, "kinetic_energy": "F 73%, K 27%"}, {"frequency_cm-1": 122, "symmetry": "Bu (⊥ b)", "relative_intensity": 2, "raman_active": false, "kinetic_energy": "K 57%, F 31%"}, {"frequency_cm-1": 125, "symmetry": "Bg", "relative_intensity": null, "raman_active": true, "kinetic_energy": "K 81%, F 15%"}, {"frequency_cm-1": 133, "symmetry": "Bg", "relative_intensity": null, "raman_active": true, "kinetic_energy": "K 73%, F 17%"}, {"frequency_cm-1": 133, "symmetry": "Ag", "relative_intensity": null, "raman_active": true, "kinetic_energy": "F 55%, K 43%"}, {"frequency_cm-1": 139, "symmetry": "Ag", "relative_intensity": null, "raman_active": true, "kinetic_energy": "K 69%, F 29%"}, {"frequency_cm-1": 142, "symmetry": "Au (∥ b)", "relative_intensity": 0, "raman_active": false, "kinetic_energy": "K 85%"}, {"frequency_cm-1": 143, "symmetry": "Bu (⊥ b)", "relative_intensity": 2, "raman_active": false, "kinetic_energy": "K 56%, F 35%"}, {"frequency_cm-1": 148, "symmetry": "Bg", "relative_intensity": null, "raman_active": true, "kinetic_energy": "F 45%, K 33%"}, {"frequency_cm-1": 148, "symmetry": "Bu (⊥ b)", "relative_intensity": 2, "raman_active": false, "kinetic_energy": "F 66%, K 24%"}, {"frequency_cm-1": 153, "symmetry": "Bg", "relative_intensity": null, "raman_active": true, "kinetic_energy": "F 57%, K 41%"}, {"frequency_cm-1": 160, "symmetry": "Ag", "relative_intensity": null, "raman_active": true, "kinetic_energy": "K 52%, F 27%, Fe 18%"}, {"frequency_cm-1": 160, "symmetry": "Bu (⊥ b)", "relative_intensity": 0, "raman_active": false, "kinetic_energy": "F 77%, K 18%"}, {"frequency_cm-1": 166, "symmetry": "Au (∥ b)", "relative_intensity": 2, "raman_active": false, "kinetic_energy": "K 68%, F 16%"}, {"frequency_cm-1": 174, "symmetry": "Bg", "relative_intensity": null, "raman_active": true, "kinetic_energy": "F 71%, K 18%"}, {"frequency_cm-1": 186, "symmetry": "Bg", "relative_intensity": null, "raman_active": true, "kinetic_energy": "F 63%, O 19%"}, {"frequency_cm-1": 190, "symmetry": "Ag", "relative_intensity": null, "raman_active": true, "kinetic_energy": "F 80%, K 19%"}, {"frequency_cm-1": 193, "symmetry": "Au (∥ b)", "relative_intensity": 0, "raman_active": false, "kinetic_energy": "F 93%"}, {"frequency_cm-1": 218, "symmetry": "Bu (⊥ b)", "relative_intensity": 4, "raman_active": false, "kinetic_energy": "F 77%"}, {"frequency_cm-1": 240, "symmetry": "Bg", "relative_intensity": null, "raman_active": true, "kinetic_energy": "F 80%"}, {"frequency_cm-1": 241, "symmetry": "Bu (⊥ b)", "relative_intensity": 0, "raman_active": false, "kinetic_energy": "F 81%"}, {"frequency_cm-1": 248, "symmetry": "Bg", "relative_intensity": null, "raman_active": true, "kinetic_energy": "F 58%, O 19%"}, {"frequency_cm-1": 250, "symmetry": "Bu (⊥ b)", "relative_intensity": 2, "raman_active": false, "kinetic_energy": "F 61%, O 17%, Fe 16%"}, {"frequency_cm-1": 254, "symmetry": "Ag", "relative_intensity": null, "raman_active": true, "kinetic_energy": "F 84%"}, {"frequency_cm-1": 255, "symmetry": "Au (∥ b)", "relative_intensity": 0, "raman_active": false, "kinetic_energy": "F 95%"}, {"frequency_cm-1": 259, "symmetry": "Au (∥ b)", "relative_intensity": 6, "raman_active": false, "kinetic_energy": "F 68%, Fe 30%"}, {"frequency_cm-1": 265, "symmetry": "Bg", "relative_intensity": null, "raman_active": true, "kinetic_energy": "F 85%"}, {"frequency_cm-1": 266, "symmetry": "Ag", "relative_intensity": null, "raman_active": true, "kinetic_energy": "F 82%"}, {"frequency_cm-1": 269, "symmetry": "Bu (⊥ b)", "relative_intensity": 1, "raman_active": false, "kinetic_energy": "F 86%"}, {"frequency_cm-1": 340, "symmetry": "Ag", "relative_intensity": null, "raman_active": true, "kinetic_energy": "F 70%, O 26%"}, {"frequency_cm-1": 346, "symmetry": "Bu (⊥ b)", "relative_intensity": 2, "raman_active": false, "kinetic_energy": "O 49%, F 28%", "motion": "shifts H₂O groups"}, {"frequency_cm-1": 355, "symmetry": "Bg", "relative_intensity": null, "raman_active": true, "kinetic_energy": "F 51%, O 36%"}, {"frequency_cm-1": 361, "symmetry": "Au (∥ b)", "relative_intensity": 0, "raman_active": false, "kinetic_energy": "F 73%, O 24%", "motion": "stretches Fe–F"}, {"frequency_cm-1": 388, "symmetry": "Ag", "relative_intensity": null, "raman_active": true, "kinetic_energy": "F 89%", "motion": "stretches Fe–F"}, {"frequency_cm-1": 417, "symmetry": "Au (∥ b)", "relative_intensity": 3, "raman_active": false, "kinetic_energy": "F 84%", "motion": "stretches Fe–F"}, {"frequency_cm-1": 437, "symmetry": "Bu (⊥ b)", "relative_intensity": 14, "raman_active": false, "kinetic_energy": "F 63%, Fe 37%", "motion": "stretches Fe–F"}, {"frequency_cm-1": 452, "symmetry": "Bg", "relative_intensity": null, "raman_active": true, "kinetic_energy": "F 57%, Fe 40%", "motion": "stretches Fe–F"}, {"frequency_cm-1": 456, "symmetry": "Au (∥ b)", "relative_intensity": 3, "raman_active": false, "kinetic_energy": "O 42%, F 33%, Fe 21%"}, {"frequency_cm-1": 474, "symmetry": "Ag", "relative_intensity": null, "raman_active": true, "kinetic_energy": "F 50%, Fe 31%, O 17%", "motion": "stretches Fe–F"}, {"frequency_cm-1": 479, "symmetry": "Bu (⊥ b)", "relative_intensity": 12, "raman_active": false, "kinetic_energy": "F 62%, Fe 38%", "motion": "stretches Fe–F"}, {"frequency_cm-1": 487, "symmetry": "Bg", "relative_intensity": null, "raman_active": true, "kinetic_energy": "F 62%, Fe 36%", "motion": "stretches Fe–F"}, {"frequency_cm-1": 509, "symmetry": "Au (∥ b)", "relative_intensity": 1, "raman_active": false, "kinetic_energy": "F 95%", "motion": "stretches Fe–F"}, {"frequency_cm-1": 513, "symmetry": "Ag", "relative_intensity": null, "raman_active": true, "kinetic_energy": "F 78%, O 19%", "motion": "stretches Fe–F"}, {"frequency_cm-1": 712, "symmetry": "Bu (⊥ b)", "relative_intensity": 9, "raman_active": false, "kinetic_energy": "H 96%", "motion": "turns H₂O groups"}, {"frequency_cm-1": 722, "symmetry": "Bg", "relative_intensity": null, "raman_active": true, "kinetic_energy": "H 95%", "motion": "turns H₂O groups"}, {"frequency_cm-1": 831, "symmetry": "Bu (⊥ b)", "relative_intensity": 4, "raman_active": false, "kinetic_energy": "H 93%", "motion": "turns H₂O groups"}, {"frequency_cm-1": 839, "symmetry": "Ag", "relative_intensity": null, "raman_active": true, "kinetic_energy": "H 99%", "motion": "turns H₂O groups"}, {"frequency_cm-1": 842, "symmetry": "Au (∥ b)", "relative_intensity": 0, "raman_active": false, "kinetic_energy": "H 99%", "motion": "turns H₂O groups"}, {"frequency_cm-1": 866, "symmetry": "Bg", "relative_intensity": null, "raman_active": true, "kinetic_energy": "H 93%", "motion": "turns H₂O groups"}, {"frequency_cm-1": 1595, "symmetry": "Au (∥ b)", "relative_intensity": 0, "raman_active": false, "kinetic_energy": "H 93%", "motion": "bends H₂O groups"}, {"frequency_cm-1": 1602, "symmetry": "Ag", "relative_intensity": null, "raman_active": true, "kinetic_energy": "H 94%", "motion": "bends H₂O groups"}, {"frequency_cm-1": 3226, "symmetry": "Ag", "relative_intensity": null, "raman_active": true, "kinetic_energy": "H 96%", "motion": "stretches O–H symmetrically"}, {"frequency_cm-1": 3255, "symmetry": "Bu (⊥ b)", "relative_intensity": 100, "raman_active": false, "kinetic_energy": "H 91%", "motion": "stretches O–H antisymmetrically"}, {"frequency_cm-1": 3266, "symmetry": "Bg", "relative_intensity": null, "raman_active": true, "kinetic_energy": "H 91%", "motion": "stretches O–H antisymmetrically"}, {"frequency_cm-1": 3268, "symmetry": "Au (∥ b)", "relative_intensity": 29, "raman_active": false, "kinetic_energy": "H 96%", "motion": "stretches O–H symmetrically"}]}, "structure": {"cell": {"a": 9.714, "b": 7.879, "c": 7.868, "beta": 97.92}, "sites": [["K", "8f", 0.2027, 0.004, 0.0381], ["Fe", "4e", 0, 0.2958, 0.25], ["O", "4e", 0, 0.5581, 0.25], ["H", "8f", 0.0293, 0.3729, 0.6564], ["F", "4e", 0, 0.0512, 0.25], ["F", "8f", 0.0793, 0.2959, 0.4911], ["F", "8f", 0.1843, 0.3063, 0.1871]], "relaxed_in": "r²SCAN+U (U = 2.5 eV on Fe)", "starting_structure": "a calculated one from the Materials Project"}, "ground_state": {"method": "r²SCAN+U", "program": "dft", "energy_above_hull_meV_per_atom": 2, "magnetic_order": "antiferromagnetic"}, "notes_on_the_results": {"notes": ["The Born charges, as means over directions and each element's atoms, are 1.17 for K, 3.06 for Fe, −1.22 for O, 0.69 for H and −1.11 for F. A line's dipole needn't follow from the mean Born charges, since their principal values run from −1.52 to −0.80 for O, from 0.22 to 1.49 for H and from −1.80 to −0.75 for F.", "The polar mode at 32 cm⁻¹ is so soft that a small error in the forces would move it far.", "The lowest vibration at Γ, at 30i cm⁻¹, is too near zero to tell whether the crystal would distort."]}, "run_times": {"this_property": ["r²SCAN+U finite-difference Γ-point phonons with their ground state (22 atoms, 32 k-points, spin-polarised): 12 min on 16 vCPUs (Intel Xeon).", "r²SCAN+U single point with Berry-phase polarisation, 34 runs (22 atoms, 48 k-points, spin-polarised): 9 to 34 s each on 16 vCPUs, summing to 11 min.", "HSE06 single point (22 atoms, 8 k-points, spin-polarised): 24 s on 16 vCPUs (Intel Xeon).", "HSE06 DFPT permittivity and Born charges with their ground state (22 atoms, 8 k-points, further k-points of its own for the field's response, spin-polarised): 3.5 min on 16 vCPUs (AMD EPYC).", "Together these used 7.0 vCPU-hours."]}}